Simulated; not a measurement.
{"formula": "Rb2LiSbBr6", "space_group": "Fm-3m", "property": "spin–orbit splittings at the band edges", "method": {"name": "r²SCAN with spin–orbit coupling", "program": "dft", "known_error": "In our tests on 11 semiconductors with no atom heavier than tellurium, r²SCAN's split-off energies were typically 5% under the measured ones (in Carrier and Wei, arXiv:cond-mat/0403409), while its gaps are usually too narrow, and its spin splittings have had only one test against measurement (Sakano et al., arXiv:1205.3005)."}, "notes": ["The bands, and so the gap, were made self-consistent with spin–orbit coupling, with no atom moved.", "The crystal has an inversion, which with time reversal keeps every level twofold, so no band's spins are split.", "The remaining notes are on the crystal's structure and ground state.", "The gap of a halide in r²SCAN+rVV10 is typically 25 to 35% too narrow, by our tests."], "values": {"r²SCAN_gap_without_the_coupling_eV": 2.61, "r²SCAN_gap_with_the_coupling_eV": 2.53, "valence_top_at": "X", "conduction_bottom_at": "L", "valence_spin_splitting_meV": 0, "valence_spin_splitting_coefficient_α_eV_Å": 0, "conduction_spin_splitting_meV": 0, "conduction_spin_splitting_coefficient_α_eV_Å": 0}, "structure": {"cell": {"a": 10.886}, "sites": [["Rb", "8c", 0.25, 0.25, 0.25], ["Li", "4a", 0, 0, 0], ["Sb", "4b", 0.5, 0.5, 0.5], ["Br", "24e", 0.2452, 0, 0]], "relaxed_in": "r²SCAN+rVV10", "starting_structure": "a calculated one from the Alexandria database"}, "ground_state": {"method": "r²SCAN+rVV10", "program": "dft", "energy_above_hull_meV_per_atom": 27, "magnetic_order": "none"}, "notes_on_the_results": {"notes": ["Without the coupling, neither edge is a threefold level that lies clear of the other bands, so no split-off energy is given."]}, "run_times": {"this_property": ["r²SCAN single point, 2 runs (10 atoms): 6 s (3×3×3 k-mesh) and 10 s (5×5×5 k-mesh) on 4 vCPUs (Intel Xeon).", "r²SCAN single point with band energies, 2 runs (10 atoms, 3×3×3 k-mesh): 6 s (bands at 6 k-points) and 10 s (bands at 22 k-points) on 4 vCPUs (Intel Xeon).", "r²SCAN+SOC single point with band energies (10 atoms, 3×3×3 k-mesh, with a search for the band edges over many further k-points): 11 s on 16 vCPUs (Intel Xeon).", "Together these used 5.1 vCPU-minutes."]}}